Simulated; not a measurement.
{"material": "amorphous Sn₈Se₈₁S₁₁", "family": "infrared chalcogenide glasses", "design": {"base": "Se", "second": "Sn", "second_percent": 8, "third": "S", "third_percent": 11, "fourth": null, "fourth_percent": 0}, "nominal_atomic_percent": {"S": 11.0, "Se": 81.0, "Sn": 8.0}, "method": "One cell of this glass, which learned potentials quenched from the melt and DFT then relaxed. One cell's values scatter about the glass's. The melts were cooled under a load, which was chosen to bring six trial glasses near their measured densities. So fast a quench leaves more disorder than a real glass has, and the composition may really crystallise or unmix. The cells were relaxed in r²SCAN+rVV10 at one k-point, without spin, first by VASP and then more tightly by our DFT code, which moved this cell's atoms by up to 2.09 Å. The density, the neighbours, the spectrum and HSE06's levels are our DFT code's, of the cells as it left them. The moduli, the formation energy and any dielectric constant are VASP's, of the cells as VASP had left them. A cell counts as relaxed if no force is over 0.15 eV/Å. A learned potential proposes how the ions follow a strain or a field, and directions in which it slides are pinned. That can leave one cell's modulus a fifth too high. The moduli are Voigt's averages, an upper bound. Neighbours are counted within 0.4 Å of the sum of their covalent radii but not across four-membered rings, and their means are over the atoms. The mean bond length averages each kind of bond's median. The formation energy is from the elements' crystals and molecules, whose runs had their own cutoff and k-meshes, with no correction. The electrons' responses are plain r²SCAN's. The spectrum is our DFT code's, of independent electrons on a 2×2×2 mesh, with the empty bands raised by HSE06's shift. Tauc's line is fitted where α is 100,000 to 400,000 per cm. The index is at 1550 nm, from that spectrum alone. The index leaves out the defects' absorption, below the Tauc gap or under 0.25 eV in r²SCAN. From that cut up to the foot of the range of Tauc's fit, or to 0.2 eV above the cut if that is higher, ε₂ is capped by a curve of Tauc's form, (1 − cut/E)², which is scaled to meet the spectrum there, so that ε₂ falls to zero with no step. That shape is a choice. The cut, and the share of ε₂ that the cap keeps, are the whole glass's. A nearly gapless cell's index can be a fifth from the others'.", "check_against_measurements": {"summary": "Against measurements on chalcogenide films and glasses, this method's mean error, and its root-mean-square error in a change, were: density 3% low and 4% (32 cases, and 1 with no value); Young's modulus 14% low and 20% (32 cases); index 7% high and 11% (18 cases); dielectric constant κ 4% high and 24% (8 cases, and 2 with no value); Tauc gap 22% low and 29% (27 cases). Over amorphous materials of all sorts, they were 1% high and 2% for 50 bond lengths, and 1% high and 13% for 53 coordination numbers. Between like materials the Tauc gap did no better than predicting no change. There were too few cases to judge dielectric constant κ. No formation energy or thermal conductivity was compared. The check didn't have the cap on the spectrum, or our DFT code's relaxation, spectra and levels, so the errors with those are untested.", "properties": {"density": {"bar": "met", "least_change_taken_as_resolved": "10%"}, "Young's modulus": {"bar": "missed, with an error in a change of 20%, against a bar of 13% and 44% for predicting no change", "least_change_taken_as_resolved": "22%"}, "refractive index": {"bar": "missed, with an error in a change of 11%, against a bar of 3.5% and 22% for predicting no change", "least_change_taken_as_resolved": "13%"}, "mean bond length": {"bar": "missed, with an error in a change of 2.7% among films, against a bar of 2% and 22% for predicting no change", "least_change_taken_as_resolved": "4%"}, "mean coordination number": {"bar": "missed, with an error in a change of 13% (15% among films), against a bar of 10% and 69% for predicting no change", "least_change_taken_as_resolved": "17%"}}, "failed": {"Tauc gap, between like materials": "an error in a change of 29%, against a bar of 9% and 24% for predicting no change"}}, "atoms_in_the_cell": {"S": 11, "Se": 81, "Sn": 8}, "density_g_per_cm3": 4.215, "youngs_modulus_gpa": null, "mean_coordination": 2.2, "mean_bond_length_angstrom": 2.402, "formation_energy_ev_per_atom": 0.018, "refractive_index": 2.681, "tauc_gap_ev": 1.431, "bulk_modulus_gpa": null, "shear_modulus_gpa": null, "hse06_gap_between_levels_at_gamma_ev": 1.268, "failures": ["It gave no response to a field. As VASP had left it, its gap in r²SCAN is under 0.25 eV, which is too narrow for a finite field."], "structure_from_the_learned_potential": {"cubic_cell_side_angstrom": 14.482, "positions_angstrom": {"S": [[0.167, 3.413, 8.203], [0.613, 7.398, 2.731], [0.237, 4.138, 1.238], [9.948, 7.091, 13.304], [4.821, 2.177, 10.437], [3.263, 0.393, 4.68], [13.897, 8.956, 2.893], [3.231, 2.588, 2.27], [6.311, 13.354, 6.568], [3.602, 8.949, 12.812], [6.595, 3.144, 7.384]], "Se": [[0.803, 2.661, 10.092], [11.13, 7.675, 9.686], [3.709, 2.699, 12.243], [2.217, 11.643, 3.543], [8.782, 0.912, 9.133], [0.535, 12.513, 9.712], [10.055, 1.886, 10.844], [2.639, 7.011, 12.272], [6.241, 8.238, 2.695], [11.105, 14.399, 3.994], [8.686, 5.197, 3.667], [5.45, 3.283, 13.749], [1.735, 8.894, 5.685], [8.772, 8.85, 4.685], [12.271, 9.733, 0.552], [8.707, 2.52, 7.414], [11.607, 13.279, 5.996], [3.347, 13.069, 12.9], [8.653, 13.026, 11.761], [2.768, 11.902, 9.05], [0.518, 9.17, 8.861], [7.665, 12.038, 3.581], [13.977, 13.044, 6.074], [10.565, 2.209, 4.352], [13.204, 9.814, 11.688], [8.601, 13.101, 14.07], [9.412, 10.995, 8.068], [11.53, 3.357, 13.525], [12.15, 0.918, 10.516], [7.85, 4.663, 11.21], [12.054, 13.256, 11.568], [6.316, 5.279, 12.879], [0.087, 14.105, 8.07], [12.126, 3.429, 3.167], [5.951, 13.387, 2.545], [5.262, 11.815, 13.569], [6.277, 11.413, 7.54], [0.608, 7.178, 13.47], [11.311, 10.462, 12.907], [5.358, 9.882, 5.93], [4.87, 11.667, 1.403], [5.063, 8.265, 7.637], [8.482, 1.604, 1.597], [12.391, 3.172, 7.951], [3.777, 0.837, 1.03], [5.288, 0.035, 10.327], [3.668, 13.976, 8.639], [11.653, 11.463, 8.637], [7.505, 0.771, 14.133], [7.089, 11.481, 10.885], [1.79, 1.777, 5.622], [13.215, 12.844, 1.493], [13.697, 4.256, 4.744], [3.375, 8.89, 0.503], [6.8, 2.09, 3.202], [8.159, 13.505, 5.313], [0.576, 0.944, 13.247], [12.296, 4.988, 6.457], [14.254, 0.244, 2.479], [10.709, 10.491, 2.066], [3.195, 3.235, 6.795], [9.534, 6.377, 0.906], [7.91, 9.818, 14.008], [12.631, 8.715, 5.261], [4.094, 5.647, 9.349], [4.886, 7.171, 1.116], [3.203, 5.15, 5.363], [2.435, 4.177, 0.978], [2.859, 12.862, 5.478], [2.577, 8.003, 3.704], [6.656, 4.38, 2.768], [0.561, 4.572, 11.564], [8.013, 7.91, 12.652], [8.587, 9.898, 9.999], [0.77, 6.824, 8.754], [10.122, 5.874, 8.634], [13.372, 7.478, 11.901], [10.662, 7.472, 5.065], [1.602, 12.127, 14.133], [11.304, 1.446, 0.381], [8.046, 6.813, 7.912]], "Sn": [[8.759, 8.699, 1.819], [6.484, 4.999, 9.008], [12.895, 14.18, 13.788], [6.928, 6.681, 5.091], [2.822, 6.966, 7.181], [12.547, 9.125, 7.928], [1.979, 13.573, 1.816], [14.089, 3.269, 13.542]]}}, "structure_relaxed_by_dft": {"cubic_cell_side_angstrom": 14.475, "positions_angstrom": {"S": [[0.757, 3.324, 8.18], [0.123, 8.953, 2.693], [0.323, 4.128, 1.173], [9.946, 6.993, 13.483], [5.083, 2.155, 10.494], [3.107, 0.149, 4.26], [0.014, 10.475, 3.969], [3.273, 2.438, 2.163], [6.194, 13.421, 6.557], [3.478, 8.699, 13.049], [6.633, 3.263, 7.558]], "Se": [[1.066, 2.47, 10.137], [11.05, 7.77, 9.693], [3.844, 2.786, 12.208], [2.171, 11.314, 3.412], [8.945, 1.011, 8.985], [0.491, 12.511, 9.672], [10.081, 1.967, 10.824], [2.51, 6.753, 12.508], [6.153, 8.358, 2.809], [11.071, 0.022, 3.833], [8.34, 5.154, 3.836], [5.513, 3.358, 13.78], [2.727, 8.25, 4.969], [8.683, 8.853, 4.818], [12.095, 9.676, 0.534], [8.755, 2.7, 7.367], [11.601, 13.285, 5.769], [3.373, 12.859, 12.875], [8.545, 13.176, 11.698], [2.727, 12.007, 8.915], [0.536, 9.203, 8.653], [7.702, 12.075, 3.579], [13.976, 13.226, 6.041], [10.476, 2.252, 4.42], [13.275, 9.888, 11.765], [8.609, 13.18, 14.014], [9.32, 11.08, 8.012], [11.511, 3.406, 13.579], [12.213, 1.052, 10.556], [7.897, 4.818, 11.321], [12.026, 13.321, 11.461], [6.338, 5.413, 12.988], [14.414, 14.177, 8.137], [11.755, 3.722, 3.146], [6.054, 13.403, 2.396], [5.229, 11.544, 13.649], [6.153, 11.496, 7.576], [0.391, 6.99, 13.506], [11.253, 10.383, 12.851], [5.186, 9.918, 5.998], [4.866, 11.595, 1.485], [4.853, 8.421, 7.853], [8.386, 1.669, 1.611], [12.982, 3.254, 7.763], [3.823, 0.732, 0.842], [5.279, 14.459, 10.355], [3.596, 14.119, 8.651], [11.557, 11.578, 8.578], [7.474, 0.863, 14.081], [7.009, 11.575, 10.849], [1.999, 1.403, 5.745], [13.149, 12.692, 1.374], [13.783, 3.978, 4.296], [3.189, 8.677, 0.744], [6.699, 1.982, 3.254], [8.074, 13.542, 5.331], [0.559, 0.89, 13.284], [13.106, 5.026, 6.272], [14.198, 14.435, 2.576], [10.647, 10.438, 2.163], [3.832, 2.792, 6.297], [9.329, 6.332, 1.065], [8.086, 9.869, 14.023], [12.37, 8.685, 5.551], [4.089, 5.675, 9.471], [4.742, 7.065, 1.472], [3.382, 4.883, 5.338], [2.513, 4.054, 0.858], [3.301, 12.533, 5.063], [1.096, 7.143, 3.713], [6.341, 4.262, 2.932], [0.574, 4.432, 11.464], [8.141, 7.938, 12.655], [8.524, 10.001, 9.982], [0.795, 6.864, 8.62], [10.17, 5.901, 8.578], [13.374, 7.518, 11.784], [10.512, 7.375, 5.077], [1.56, 11.967, 14.057], [11.295, 1.439, 0.381], [8.082, 6.847, 7.929]], "Sn": [[8.667, 8.696, 1.888], [6.532, 5.143, 9.144], [12.808, 14.167, 13.736], [6.748, 6.844, 5.187], [2.968, 6.707, 7.184], [12.482, 9.226, 8.072], [1.939, 13.565, 1.62], [14.067, 3.233, 13.497]]}}, "structure_as_vasp_had_left_it": {"cubic_cell_side_angstrom": 14.466, "positions_angstrom": {"S": [[0.607, 3.374, 8.198], [0.781, 7.439, 2.553], [0.311, 4.14, 1.225], [10.018, 6.948, 13.576], [4.855, 2.157, 10.377], [3.186, 0.326, 4.449], [13.895, 8.775, 2.9], [3.246, 2.465, 2.216], [6.354, 13.285, 6.518], [3.413, 8.75, 12.858], [6.635, 3.16, 7.466]], "Se": [[0.95, 2.516, 10.14], [10.977, 7.736, 9.624], [3.759, 2.729, 12.196], [1.817, 11.605, 3.611], [8.847, 0.982, 9.157], [0.515, 12.51, 9.708], [10.106, 1.992, 10.873], [2.469, 6.776, 12.421], [6.132, 8.489, 2.714], [11.159, 0.195, 3.927], [8.231, 5.234, 3.756], [5.511, 3.29, 13.684], [1.603, 8.794, 5.737], [8.725, 8.886, 4.771], [12.186, 9.502, 0.576], [8.759, 2.585, 7.433], [11.706, 13.405, 5.834], [3.262, 12.96, 12.831], [8.749, 13.026, 11.817], [2.742, 11.81, 9.066], [0.493, 9.108, 8.797], [7.692, 12.064, 3.418], [14.075, 13.179, 6.042], [10.561, 2.439, 4.47], [13.285, 9.872, 11.726], [8.563, 13.06, 14.121], [9.415, 11.062, 7.925], [11.479, 3.415, 13.594], [12.216, 1.052, 10.513], [7.888, 4.751, 11.212], [12.081, 13.342, 11.481], [6.329, 5.338, 12.877], [0.152, 14.159, 8.105], [11.801, 3.881, 3.142], [5.924, 13.418, 2.412], [5.144, 11.674, 13.534], [6.377, 11.311, 7.446], [0.365, 7.018, 13.466], [11.376, 10.457, 12.948], [5.075, 9.898, 5.996], [4.768, 11.657, 1.396], [4.795, 8.349, 7.821], [8.414, 1.688, 1.63], [12.859, 3.182, 7.684], [3.78, 0.725, 0.94], [5.29, 0.006, 10.293], [3.755, 13.807, 8.568], [11.671, 11.509, 8.525], [7.497, 0.783, 14.142], [7.099, 11.632, 10.78], [1.91, 1.649, 5.755], [13.152, 12.908, 1.56], [13.782, 4.364, 4.354], [3.246, 8.78, 0.572], [6.746, 1.969, 3.3], [8.163, 13.454, 5.214], [0.589, 0.952, 13.256], [12.902, 5.114, 6.378], [14.302, 0.278, 2.472], [10.765, 10.386, 2.157], [3.625, 3.087, 6.442], [9.297, 6.335, 1.179], [8.061, 9.837, 13.993], [12.455, 8.43, 5.447], [4.053, 5.669, 9.418], [4.905, 7.201, 1.216], [3.255, 5.112, 5.264], [2.499, 4.077, 0.908], [3.214, 12.726, 5.189], [2.63, 7.983, 3.81], [6.24, 4.224, 2.974], [0.502, 4.467, 11.497], [8.301, 7.908, 12.648], [8.564, 10.03, 9.897], [0.758, 6.78, 8.888], [10.073, 5.865, 8.557], [13.282, 7.502, 11.772], [10.43, 7.298, 5.173], [1.491, 12.036, 14.058], [11.298, 1.433, 0.389], [7.98, 6.809, 7.888]], "Sn": [[8.682, 8.741, 1.894], [6.46, 5.035, 9.061], [12.879, 14.177, 13.769], [6.673, 6.984, 5.141], [2.754, 6.818, 7.198], [12.481, 9.135, 7.985], [1.963, 13.46, 1.755], [14.033, 3.254, 13.539]]}}, "notes_on_the_results": {"why_null": "Values of youngs_modulus_gpa, bulk_modulus_gpa and shear_modulus_gpa that aren't known to be sound are left out."}, "run_times": ["melt and quench on a learned NEP in LAMMPS, and an anneal on PET-MAD-S 1.6, 6 runs (100 atoms): 973 to 1,183 s each on 4 vCPUs (AMD EPYC).", "r²SCAN+rVV10 relaxation in our DFT code, 6 runs (100 atoms): 181 to 722 s each on 8 vCPUs (AMD EPYC, Intel Xeon).", "r²SCAN optical spectrum and HSE06 levels in our DFT code, 6 runs (100 atoms): 105 to 376 s each on 16 vCPUs (AMD EPYC, Intel Xeon)."]}